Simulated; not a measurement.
{"material": "amorphous SiO₂/largely crystalline HfO₂ with an oxide layer of 75% Sc and 25% P", "family": "dipole layers between amorphous silica and largely crystalline hafnia", "design": {"dopant": "P", "codopant": "Sc", "share": 75}, "added_cations_1e14_per_cm2": {"P": 1.81, "Sc": 5.44}, "method": "Learned potentials made this structure. NEP89 quenched the two films, and PET-MAD relaxed them, and then, with every mass set to 25 u, melted the middle of the stack at 5000 K, held it at 3200 K for 4.5 ps, cooled it to 1400 K in 9 ps and then to 100 K, and relaxed it. r²SCAN at 500 eV (PAW, Γ point, dipole correction) then relaxed it for up to 12 steps, towards 0.12 eV/Å. Atoms tagged 0 stayed where the potentials put them, and those tagged 2 moved as one body. The undoped stacks' and crystalline oxides' values were calculated beforehand in the DFT code, with the same PAW files. A threshold shift is the vacuum step of a blank, which is the same stack with a layer of HfO₂, less this stack's. In trials with P alone, no chain of bonds joined the silica to the hafnia in 3 of 16 cells. The shift of such a cell is that of two separate faces with the oxide between them, and not of a bonded gate stack.", "check_against_measurements": "This method missed its check: for six elements, differences between mean shifts were 0.32 V off, where 0.25 was allowed and predicting no change gives 0.44. That supports a large change's direction, and not its size. The other quantities are unchecked. No measured shift was compared for P. Measured with Sc alone, in other stacks: −0.05 V for a whole film of its oxide, with fixed charge taken out (Adachi et al., ECS Transactions 11(4), 157, 2007).", "limits": "There is no silicon channel, gate metal or fixed charge, and the layer was put at the interface by hand. The potentials have no explicit long-range electrostatics. PET-MAD's energies favour large dipoles more than r²SCAN's do, so it probably exaggerates differences between layers. The slab's free faces can set its gap. The melt's height is fixed by an assumed volume for each oxide, which the added thickness mostly repeats.", "note": "This is one small glass. Its step scatters from glass to glass by 0.6 to 1.2 V, depending on the layer, so only the mean of many is a prediction. A state's shares are as the DFT code divides it among the atoms, and another division would give other shares.", "zero_of_the_shifts": "The blank only adds HfO₂ to HfO₂, which should shift nothing, yet its vacuum step lies 0.26 ± 0.05 V from that of the stack with no layer, for an unknown cause. So the zero of these shifts is unsure by about that much, and those from the blank were mostly more negative than the measured ones. This layer's mean shift is negative from the blank and positive from the stack with no layer, so the calculation doesn't show which way it moves a threshold.", "threshold_shift_of_all_cells_V": {"mean": -0.219, "standard_error": 0.077, "cells": 128, "mean_from_the_stack_with_no_layer": 0.046}, "r2SCAN": {"vacuum_step_hafnia_less_silica_eV": -1.447, "slab_gap_eV": 4.185, "highest_filled_state_shares": {"O": 0.94, "Si": 0.0, "Hf": 0.03, "Sc": 0.01, "P": 0.01}, "lowest_empty_state_shares": {"O": 0.28, "Si": 0.0, "Hf": 0.16, "Sc": 0.55, "P": 0.0}, "threshold_shift_V": 0.673, "largest_force_left_eV_per_angstrom": 2.594, "dopants": {"P": {"effective_coordination_number": 3.97, "oxygen_bond_angstrom": 1.535, "share_of_its_oxygens_on_Si": 0.12, "share_of_its_oxygens_on_Hf": 0.5}, "Sc": {"effective_coordination_number": 4.94, "oxygen_bond_angstrom": 2.083, "share_of_its_oxygens_on_Si": 0.4, "share_of_its_oxygens_on_Hf": 0.48}}, "Si_O_Si_bridges": 43, "oxygens_on_one_Si": 10, "O_O_bonds": 0}, "structure_from_the_learned_potentials": {"cell_angstrom": [10.5, 10.5, 29.0], "elements": "O O O O O O Si O O O O Si O Si O O O O O O Si Si O O O Si O O Si Si O O Si O O O Si Si O O O Si O Si O Si O O O O O Si Si Si O O Si Si O Si O Si O Si O O O Si O O O Si O O O Hf O O O Hf Hf Hf O O O Hf Hf O O O O O O O O O O O Hf O O Hf O Hf O Hf O O Hf Hf O O Hf O O Hf Hf Hf O O O O O Hf Hf Hf O O O O O O Hf O O O Hf Hf O O Hf Hf O O Sc P O O Sc Sc O P O O Sc O O O O O Sc O O O O Sc", "tags": "1000110101101101010001000110101111010011010010111001100011011011001000101211222212112122121222211111122121122121211221122221211112122112111222121111111111111111111111", "positions_angstrom": [[0.481, 5.056, 13.279], [0.661, 9.747, 8.268], [6.392, 0.08, 6.003], [7.056, 6.276, 7.893], [9.182, 1.031, 11.832], [6.607, 4.276, 9.674], [3.548, 4.322, 8.515], [1.255, 0.773, 12.612], [1.014, 5.761, 5.645], [1.787, 9.319, 10.766], [3.457, 0.0, 15.394], [2.032, 4.522, 5.944], [4.262, 6.369, 12.15], [6.954, 9.426, 10.039], [0.21, 8.219, 6.15], [8.622, 2.127, 9.562], [8.786, 9.761, 6.993], [3.725, 5.266, 9.81], [6.623, 9.384, 8.418], [3.448, 2.837, 9.162], [7.683, 5.137, 8.824], [4.157, 9.96, 13.942], [4.848, 4.446, 7.546], [6.923, 8.059, 6.068], [3.56, 4.6, 5.292], [10.25, 6.266, 9.692], [5.033, 3.854, 11.792], [0.083, 6.417, 8.057], [1.548, 10.298, 9.506], [8.781, 2.547, 8.018], [8.549, 9.214, 10.429], [2.561, 4.263, 11.986], [1.518, 9.652, 12.335], [2.835, 9.299, 13.195], [0.452, 0.403, 5.89], [0.211, 3.073, 11.715], [10.4, 6.648, 6.446], [6.131, 1.59, 6.571], [0.754, 5.221, 10.425], [0.301, 5.212, 15.98], [1.228, 3.154, 5.495], [0.979, 4.474, 11.857], [7.602, 1.926, 7.13], [0.953, 1.858, 6.456], [10.228, 7.459, 10.78], [5.069, 4.354, 5.939], [8.732, 5.748, 9.846], [6.037, 8.413, 10.832], [7.244, 2.78, 11.78], [2.431, 1.623, 7.066], [10.278, 2.245, 7.51], [0.235, 1.503, 11.564], [7.949, 1.55, 10.898], [3.51, 1.493, 8.258], [5.62, 2.829, 5.619], [5.017, 1.381, 7.724], [9.302, 8.46, 11.696], [6.566, 4.234, 11.284], [8.871, 6.285, 5.96], [3.854, 5.03, 11.429], [0.738, 1.087, 10.082], [7.275, 6.494, 6.301], [8.128, 8.228, 12.821], [10.259, 4.496, 14.642], [2.263, 4.556, 7.556], [8.531, 4.134, 7.886], [6.779, 0.504, 10.568], [10.399, 9.663, 6.823], [6.222, 5.468, 5.547], [3.064, 0.186, 9.067], [0.031, 9.062, 12.641], [7.186, 9.444, 6.882], [9.182, 9.721, 18.185], [3.945, 10.198, 23.695], [2.396, 6.284, 18.25], [0.414, 5.695, 17.891], [9.181, 2.552, 21.694], [7.441, 7.758, 23.65], [7.447, 10.201, 23.698], [5.692, 3.799, 23.278], [5.692, 2.697, 19.581], [7.444, 1.141, 22.173], [0.358, 1.723, 19.955], [7.452, 1.312, 19.902], [3.943, 2.505, 23.645], [0.542, 9.749, 17.686], [3.947, 6.386, 22.172], [9.194, 0.022, 21.884], [0.4, 6.612, 20.034], [3.942, 4.949, 23.703], [7.287, 2.211, 14.743], [2.187, 2.545, 21.693], [0.447, 4.945, 23.708], [9.189, 7.799, 21.692], [5.696, 0.022, 21.881], [9.063, 6.781, 18.17], [2.078, 0.672, 17.817], [7.363, 9.143, 19.681], [2.206, 2.502, 19.475], [5.834, 4.071, 18.03], [7.398, 3.859, 19.941], [5.697, 9.05, 23.27], [5.69, 2.549, 21.69], [4.126, 5.36, 18.434], [7.442, 4.95, 23.707], [9.046, 2.639, 19.492], [7.46, 5.04, 16.4], [0.437, 2.503, 23.648], [9.191, 3.8, 23.282], [5.612, 8.084, 19.512], [5.696, 5.27, 21.888], [4.012, 1.288, 19.889], [7.444, 6.389, 22.178], [4.019, 6.646, 20.101], [7.756, 10.207, 15.938], [2.198, 9.047, 23.271], [0.448, 6.383, 22.175], [9.196, 8.129, 19.627], [10.2, 2.884, 14.869], [2.203, 7.794, 21.686], [7.437, 2.507, 23.651], [3.951, 7.756, 23.643], [9.196, 5.273, 21.895], [2.121, 7.78, 19.586], [3.944, 1.136, 22.17], [2.035, 1.311, 15.781], [9.373, 4.33, 18.496], [3.698, 9.069, 19.308], [0.634, 9.214, 19.696], [0.453, 7.754, 23.642], [7.442, 6.679, 20.121], [2.196, 5.267, 21.885], [9.195, 9.052, 23.275], [1.425, 3.949, 18.537], [8.529, 7.264, 15.659], [0.445, 10.194, 23.701], [7.556, 5.41, 18.564], [7.333, 0.018, 18.04], [0.307, 0.32, 15.865], [2.192, 0.019, 21.882], [0.443, 1.135, 22.175], [2.193, 3.799, 23.278], [0.926, 7.914, 17.466], [5.697, 7.798, 21.686], [6.664, 2.978, 16.5], [7.821, 5.989, 15.21], [5.746, 6.599, 18.17], [8.409, 1.948, 17.44], [4.129, 0.162, 18.133], [8.999, 1.375, 15.514], [3.924, 3.812, 19.714], [3.621, 3.554, 15.85], [2.546, 3.107, 14.848], [5.797, 1.502, 17.834], [6.008, 7.233, 12.416], [3.598, 4.945, 16.404], [3.383, 2.501, 16.991], [6.579, 6.519, 14.488], [7.028, 5.553, 11.975], [5.387, 8.901, 14.023], [7.361, 8.661, 14.722], [8.71, 5.078, 14.326], [4.721, 0.832, 13.274], [5.676, 9.4, 17.836], [5.008, 3.278, 15.2], [5.765, 2.397, 13.442]]}, "structure_after_r2SCAN": {"cell_angstrom": [10.5, 10.5, 29.0], "elements": "O O O O O O Si O O O O Si O Si O O O O O O Si Si O O O Si O O Si Si O O Si O O O Si Si O O O Si O Si O Si O O O O O Si Si Si O O Si Si O Si O Si O Si O O O Si O O O Si O O O Hf O O O Hf Hf Hf O O O Hf Hf O O O O O O O O O O O Hf O O Hf O Hf O Hf O O Hf Hf O O Hf O O Hf Hf Hf O O O O O Hf Hf Hf O O O O O O Hf O O O Hf Hf O O Hf Hf O O Sc P O O Sc Sc O P O O Sc O O O O O Sc O O O O Sc", "tags": "1000110101101101010001000110101111010011010010111001100011011011001000101211222212112122121222211111122121122121211221122221211112122112111222121111111111111111111111", "positions_angstrom": [[0.423, 5.078, 13.085], [0.661, 9.747, 8.268], [6.392, 0.08, 6.003], [7.056, 6.276, 7.893], [9.104, 1.028, 11.822], [6.576, 4.23, 9.572], [3.548, 4.322, 8.515], [1.135, 0.761, 12.624], [1.014, 5.761, 5.645], [1.722, 9.33, 10.782], [3.23, 0.161, 15.293], [2.032, 4.522, 5.944], [4.038, 6.306, 12.164], [6.854, 9.462, 10.033], [0.21, 8.219, 6.15], [8.629, 2.093, 9.545], [8.786, 9.761, 6.993], [3.724, 5.315, 9.762], [6.623, 9.384, 8.418], [3.448, 2.837, 9.162], [7.683, 5.137, 8.824], [3.94, 9.957, 13.911], [4.848, 4.446, 7.546], [6.923, 8.059, 6.068], [3.56, 4.6, 5.292], [10.224, 6.278, 9.662], [4.958, 3.827, 11.661], [0.083, 6.417, 8.057], [1.544, 10.298, 9.504], [8.781, 2.547, 8.018], [8.44, 9.196, 10.387], [2.482, 4.106, 11.781], [1.368, 9.625, 12.341], [2.623, 9.212, 13.246], [0.452, 0.403, 5.89], [0.084, 3.074, 11.605], [10.4, 6.648, 6.446], [6.131, 1.59, 6.571], [0.749, 5.227, 10.315], [0.113, 5.204, 15.706], [1.228, 3.154, 5.495], [0.921, 4.435, 11.709], [7.602, 1.926, 7.13], [0.953, 1.858, 6.456], [10.174, 7.487, 10.73], [5.069, 4.354, 5.939], [8.72, 5.733, 9.86], [5.851, 8.516, 10.803], [7.208, 2.839, 11.686], [2.431, 1.623, 7.066], [10.278, 2.245, 7.51], [0.159, 1.498, 11.53], [7.904, 1.572, 10.866], [3.51, 1.493, 8.258], [5.62, 2.829, 5.619], [5.017, 1.381, 7.724], [9.182, 8.43, 11.638], [6.48, 4.254, 11.173], [8.871, 6.285, 5.96], [3.75, 4.986, 11.363], [0.718, 1.081, 10.074], [7.275, 6.494, 6.301], [7.974, 8.194, 12.714], [10.138, 4.455, 14.375], [2.263, 4.556, 7.556], [8.531, 4.134, 7.886], [6.712, 0.542, 10.57], [10.399, 9.663, 6.823], [6.222, 5.468, 5.547], [3.064, 0.186, 9.067], [-0.13, 9.058, 12.613], [7.186, 9.444, 6.882], [9.061, 9.679, 17.812], [3.66, 10.032, 23.236], [2.023, 6.328, 17.67], [0.082, 5.501, 17.664], [8.897, 2.385, 21.235], [7.157, 7.592, 23.191], [7.163, 10.035, 23.239], [5.408, 3.633, 22.819], [5.356, 2.534, 19.116], [7.159, 0.974, 21.714], [0.053, 1.393, 19.428], [7.153, 1.177, 19.467], [3.658, 2.339, 23.186], [0.391, 10.252, 17.823], [3.663, 6.219, 21.713], [8.91, -0.145, 21.425], [0.175, 6.489, 19.56], [3.657, 4.782, 23.244], [7.099, 2.063, 14.412], [1.903, 2.379, 21.234], [0.163, 4.779, 23.249], [8.905, 7.633, 21.233], [5.412, -0.144, 21.422], [8.793, 6.675, 17.766], [1.943, 1.177, 17.508], [7.129, 9.014, 19.222], [2.013, 2.488, 19.135], [5.539, 3.961, 17.59], [7.072, 3.716, 19.505], [5.412, 8.884, 22.811], [5.406, 2.382, 21.231], [3.793, 5.296, 17.841], [7.158, 4.784, 23.248], [8.708, 2.532, 19.082], [7.257, 4.86, 16.01], [0.153, 2.337, 23.189], [8.907, 3.634, 22.823], [5.404, 7.934, 19.081], [5.411, 5.103, 21.429], [3.735, 1.209, 19.523], [7.16, 6.222, 21.719], [3.723, 6.472, 19.575], [7.632, 10.134, 15.625], [1.914, 8.881, 22.812], [0.164, 6.216, 21.716], [8.957, 8.038, 19.184], [10.194, 2.839, 14.653], [1.919, 7.628, 21.227], [7.152, 2.341, 23.192], [3.667, 7.59, 23.184], [8.911, 5.107, 21.436], [1.984, 7.774, 19.116], [3.66, 0.97, 21.711], [1.759, 1.614, 15.491], [9.029, 4.204, 18.081], [3.651, 8.991, 19.212], [0.336, 9.022, 19.444], [0.168, 7.587, 23.183], [7.131, 6.536, 19.674], [1.911, 5.101, 21.426], [8.911, 8.886, 22.816], [1.003, 3.854, 18.306], [8.32, 7.112, 15.364], [0.161, 10.028, 23.242], [7.228, 5.275, 18.137], [7.077, -0.115, 17.645], [0.138, 0.462, 15.835], [1.908, -0.147, 21.423], [0.159, 0.969, 21.716], [1.909, 3.633, 22.819], [1.714, 8.949, 17.48], [5.412, 7.632, 21.227], [6.339, 2.82, 16.117], [7.631, 5.85, 14.873], [5.458, 6.47, 17.688], [8.119, 1.857, 17.078], [3.718, -0.168, 17.651], [8.823, 1.29, 15.217], [3.648, 3.769, 19.194], [3.468, 3.815, 15.248], [2.404, 3.254, 14.297], [5.475, 1.34, 17.388], [5.752, 7.246, 12.308], [3.531, 5.253, 15.665], [3.142, 2.964, 16.51], [6.379, 6.397, 14.203], [6.849, 5.653, 11.756], [5.164, 8.894, 14.005], [7.158, 8.564, 14.555], [8.575, 4.969, 14.014], [4.43, 0.753, 13.072], [5.421, 9.245, 17.381], [4.858, 3.347, 14.706], [5.589, 2.264, 13.12]]}, "run_times": ["melt and quench of 2 cells with the learned potential PET-MAD, 64 runs (166 atoms): 2,189 to 5,757 s each on 4 vCPUs (AMD EPYC, Intel Xeon).", "r²SCAN relaxation, 128 runs (166 atoms): 149 to 872 s each on 16 vCPUs (AMD EPYC, Intel Xeon).", "HSE06 single point, 4 runs (166 atoms): 520 to 951 s each on 16 vCPUs (AMD EPYC, Intel Xeon)."]}